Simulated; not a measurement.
{"formula": "Li2VO2(PO4)", "space_group": "Pna2_1", "property": "effective masses", "method": {"name": "r²SCAN without spin–orbit coupling or phonons, as the bare bands' conductivity masses, averaged over each edge's carriers at 300 K", "program": "The DFT code and BoltzTraP2 26.3.1"}, "notes": ["A carrier's mass is the harmonic mean over directions.", "The distance to the next band is the least at one k-point, among the states within 0.1 eV of the edge.", "Coordinates of k are in the reciprocal axes of the conventional cell.", "The remaining notes are on the crystal's structure and ground state.", "In a chromate or an alkali metal's vanadate, the gap in r²SCAN can be too wide, as four were by 15 to 23% in our tests."], "caution": "Some of these results are doubtful; see the notes after them.", "structure": {"cell": {"a": 10.295, "b": 4.63, "c": 8.52}, "sites": [["Li", "4a", 0.0885, 0.0262, 0], ["Li", "4a", 0.1317, 0.5343, 0.2976], ["V", "4a", 0.1094, 0.481, 0.6792], ["P", "4a", 0.2181, 0.0827, 0.4809], ["O", "4a", 0.0121, 0.2992, 0.1501], ["O", "4a", 0.0489, 0.2564, 0.8064], ["O", "4a", 0.0817, 0.232, 0.4894], ["O", "4a", 0.2125, 0.7361, 0.1182], ["O", "4a", 0.215, 0.757, 0.49], ["O", "4a", 0.221, 0.6876, 0.8236]], "relaxed_in": "r²SCAN", "starting_structure": "a calculated one from the Materials Project"}, "values": {"electron_mass_mₑ": 10, "electron_masses_by_direction_mₑ": {"along c": 7.1, "along b": 7.6, "along a": 39}, "electron_density_of_states_mass_mₑ": 12, "effective_density_of_conduction_states_at_300_K_per_cm3": 1.1e+21, "conduction_bottom_at": "near k = (0.5, 0.5, 0.17)", "distance_to_the_next_conduction_band_eV": 0.0, "hole_mass_mₑ": 8.3, "hole_masses_by_direction_mₑ": {"along c": 5.2, "along b": 9.5, "along a": 16}, "hole_density_of_states_mass_mₑ": 12, "effective_density_of_valence_states_at_300_K_per_cm3": 1.1e+21, "valence_top_at": "zone-boundary point k = (0.5, 0, 0)", "distance_to_the_next_valence_band_eV": 0.0}, "ground_state": {"method": "r²SCAN", "program": "dft", "energy_above_hull_meV_per_atom": 4, "magnetic_order": "none"}, "notes_on_the_results": {"notes": ["Two bands meet at the valence top.", "A check of the slopes at some points suggests that the interpolation makes the holes about 10% too heavy."], "on_the_method": {"known_error": "We have no test on bands as narrow as its electrons' and holes', whose masses depend strongly on the functional, and whose real carriers often hop as small polarons."}}, "run_times": {"this_property": ["r²SCAN single point with band energies, 5 runs (40 atoms, 45 k-points): from 21 s (bands at 32 k-points) to 1.9 min (bands at 320 k-points) on 16 vCPUs (AMD EPYC), summing to 6.2 min.", "r²SCAN single point with band energies (40 atoms, 45 k-points, bands at 2 k-points): 62 s on 4 vCPUs (AMD EPYC).", "BoltzTraP2, band interpolation and Boltzmann transport (40 atoms, 20 bands, 441 irreducible k-points): 6 s on 4 vCPUs (AMD EPYC).", "Together these used 1.7 vCPU-hours."]}}